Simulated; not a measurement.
{"formula": "LiCaYBr6", "space_group": "P-31c", "property": "point defect", "of": {"defect": "La on Ca's site"}, "method": {"name": "HSE06 supercell at one k-point, with the atoms held where r²SCAN+rVV10 left them after a search in PBEsol, and corrected for its size", "program": "VASP 6.6.1, with our DFT code for the band gap and the permittivities, and pydefect 0.10.1 for the correction"}, "notes": ["Charges from +1 to −3 were calculated, in a supercell of 54 atoms whose images lie 12.0 Å apart. There, at one mean-value k-point, away from Γ, VASP relaxed 19 defect structures with PBEsol, and then, with r²SCAN+rVV10, the best at each charge that the defect held. A relaxation stops, often at its first step in the second functional, once it is predicted to gain under 4 meV more in the first or 8 meV in the second, and that gain is counted. One that runs out of steps may have up to 50 meV left. The size correction (after Kumagai and Oba) uses a static permittivity of 8.3 to 8.7 by axis.", "Where La has a partly filled d or f shell, its levels are less sure, since its structures and spins come from semilocal functionals, and a hybrid too can misplace such a shell.", "Only the nearest neighbours are listed, so longer bonds may be left out.", "The remaining notes are on the crystal's structure and ground state.", "The gap of a halide in r²SCAN+rVV10 is typically 25 to 35% too narrow, by our tests."], "caution": "Some of these results are doubtful; see the notes after them.", "values": {"host_band_gap_eV": 5.22, "stable_charges": null, "transition_levels": [{"charges": "+1/0", "above_valence_band_eV": null, "below_conduction_band_eV": null}]}, "structure": {"cell": {"a": 6.932, "c": 12.756}, "sites": [["Li", "2c", "1/3", "2/3", 0.25], ["Ca", "2b", 0, 0, 0], ["Y", "2d", "2/3", "1/3", 0.25], ["Br", "12i", 0.0074, 0.3499, 0.127]], "relaxed_in": "r²SCAN+rVV10", "starting_structure": "a calculated one from the Alexandria database"}, "ground_state": {"method": "r²SCAN+rVV10", "program": "our DFT code", "energy_above_hull_meV_per_atom": 9, "magnetic_order": "none"}, "notes_on_the_results": {"notes": ["VASP then ran HSE06 on two of the defect's structures and on the perfect cell, with the atoms held. Those are the states that were stable in r²SCAN or might become so, with any other spin that lay lowest in PBEsol but that neither of the two could hold, and the hybrid hasn't tested any other charge. The valence-band top is the perfect cell's highest level, moved by r²SCAN's step from its k-point to the true top, and the gap of 5.2 eV is HSE06's by our DFT code.", "The study in r²SCAN has these doubts. At a charge of 0 the electron settles on La, whose empty 4f levels r²SCAN puts too low, so that charge's energy and levels aren't settled. The hybrid ran only on its structures, so a level beside a charge of 0 isn't settled here either.", "As the Fermi level rises through the gap, the defect's charge seems to go from +1 to 0. (+1/0) isn't settled: at a charge of 0, the study in r²SCAN, with self-interaction taken out, traps its electron, and the hybrid binds it less than that study does, and by under 0.6 eV if at all, on a structure from that study. It isn't known whether the defect can turn negative.", "Counting from the valence-band top, the study from r²SCAN+rVV10's energies, in the same gap, has (+1/0) at 3.27 eV. That study's energy at a charge of 0 isn't plain r²SCAN's, whose self-interaction tends to spread a carrier. The trapped electron's energy is taken from its orbital, as calculated in the same structure without that carrier. Not all of that study's levels are settled.", "At a charge of +1, it has 6 Br at 2.93 Å, where Ca had 6 Br at 2.90 Å.", "With self-interaction taken out, the study in r²SCAN traps an electron 1.94 eV from the conduction-band bottom, at a charge of 0. Methods can differ by half an eV or more on such a carrier, even on one structure.", "These further numbers aren't settled. A state at a charge of 0 isn't counted, since a carrier is bound less than in r²SCAN with its self-interaction taken out. If it is counted, then by HSE06's own states, at +1 and 0, (+1/0) lies 0.58 eV below the conduction-band bottom.", "No starting structure put a second electron into the first one's distortion, so a state with two may lie lower than any here, which would deepen its level or add one.", "HSE06 often makes so wide a gap too narrow, by a few tenths of an eV or, in the widest, by over 2 eV, so levels may lie further from one edge or both than is given, and one just inside the true gap may be missed."], "on_the_method": {"known_error": "Twenty donors' levels were 0.13 eV from measured ones on average, but the eight deeper than 0.1 eV were 0.3 off and the worst 1.2."}}, "run_times": {"this_property": ["Our DFT code, r²SCAN single point, 2 runs (18 atoms): 13 s (32 k-points) and 17 s (75 k-points) on 4 vCPUs (Intel Xeon).", "Our DFT code, r²SCAN single point with band energies (18 atoms, 32 k-points, bands at 25 k-points): 7 s on 16 vCPUs (Intel Xeon).", "Our DFT code, r²SCAN single point with band energies, 2 runs (18 atoms): 18 s (48 k-points, bands at 4 k-points) and 19 s (32 k-points, bands at 9 k-points) on 4 vCPUs (Intel Xeon).", "Our DFT code, HSE06 single point (18 atoms, 12 k-points): 29 s on 16 vCPUs (Intel Xeon).", "Our DFT code, r²SCAN DFPT Γ-point phonons, permittivity and Born charges with their ground state (18 atoms, 32 k-points, further k-points of its own for the field's response): 39 s on 16 vCPUs (Intel Xeon).", "pydefect, finite-size charge corrections, 28 runs: 2 to 4 s each on 4 vCPUs, summing to 66 s.", "Its runs, timed or not, include those on the perfect crystal, and the semilocal search for the defect's structures."]}}